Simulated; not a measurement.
{"formula": "NbAgGa2", "space_group": "P4/mmm", "property": "Bader charges", "method": {"name": "r²SCAN, with Bader's analysis of the density", "program": "our DFT code", "known_error": "In our tests on over 100 crystals, our DFT code's and VASP's mean charges of an element differed by 0.01 e in the median, and by about 0.3 e at most, in perchlorates, where our DFT code's match a calculation with all the electrons."}, "notes": ["A Bader charge is not an oxidation state: in a salt it's usually smaller, and in an alloy it also counts how the atoms share the space.", "Our own script averages the atoms' charges, and gives any maximum of the density on a bond between two like atoms of a non-metal or metalloid to those atoms.", "Electrons between the atoms, as in an electride, count as an atom's unless the density has a maximum there."], "structure": {"cell": {"a": 4.136, "c": 3.781}, "sites": [["Nb", "1a", 0, 0, 0], ["Ag", "1c", 0.5, 0.5, 0], ["Ga", "2e", 0, 0.5, 0.5]], "relaxed_in": "r²SCAN", "starting_structure": "a calculated one from the Alexandria database"}, "values": {"mean_charges_e": {"Nb": 0.86, "Ag": -0.53, "Ga": -0.16}, "mean_basin_volumes_Å3": {"Nb": 15.6, "Ag": 17.8, "Ga": 15.6}}, "ground_state": {"method": "r²SCAN", "program": "our DFT code", "energy_above_hull_meV_per_atom": 101, "magnetic_order": "none"}, "run_times": {"this_property": ["Our DFT code, r²SCAN single point with Bader charges (4 atoms, 3,072 k-points): 18 s on 4 vCPUs (Intel Xeon)."]}}